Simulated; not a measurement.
{"formula": "Sr2LaPt", "space_group": "Amm2", "property": "Bader charges", "method": {"name": "r²SCAN, with Bader's analysis of the density", "program": "our DFT code", "known_error": "In our tests on over 100 crystals, our DFT code's and VASP's mean charges of an element differed by 0.01 e in the median, and by about 0.3 e at most, in perchlorates, where our DFT code's match a calculation with all the electrons."}, "notes": ["A Bader charge is not an oxidation state: in a salt it's usually smaller, and in an alloy it also counts how the atoms share the space.", "Our own script averages the atoms' charges, and gives any maximum of the density on a bond between two like atoms of a non-metal or metalloid to those atoms.", "Electrons between the atoms, as in an electride, count as an atom's unless the density has a maximum there.", "The values leave out spin–orbit coupling."], "caution": "The crystal's structure or ground state is in some doubt; see the notes after the results.", "values": {"mean_charges_e": {"Sr": 0.76, "La": 0.62, "Pt": -2.14}, "mean_basin_volumes_Å3": {"Sr": 37.4, "La": 41.7, "Pt": 41.7}}, "structure": {"cell": {"a": 4, "b": 4.31, "c": 18.341}, "sites": [["Sr", "2a", 0, 0, 0], ["Sr", "2b", 0.5, 0, 0.3214], ["La", "2a", 0, 0, 0.6685], ["Pt", "2b", 0.5, 0, 0.1472]], "relaxed_in": "r²SCAN", "starting_structure": "a calculated one from the Alexandria database"}, "ground_state": {"method": "r²SCAN", "program": "our DFT code", "energy_above_hull_meV_per_atom": 63, "magnetic_order": "none"}, "notes_on_the_results": {"notes": ["The remaining notes are on the crystal's structure and ground state.", "Another structure of this formula, one from Alexandria in space group P4/nmm, lies 52 meV per atom below the crystal."]}, "run_times": {"this_property": ["Our DFT code, r²SCAN single point with Bader charges (4 atoms, 1,404 k-points): 52 s on 4 vCPUs (Intel Xeon)."]}}